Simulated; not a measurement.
{"formula": "Zr2PdAl6", "space_group": "P-3m1", "property": "orbital make-up of the electronic states", "method": {"name": "r²SCAN, with Löwdin's projections of the states", "program": "our DFT code", "known_error": "In our tests on 61 crystals, our DFT code and VASP agreed within 0.05 eV on a centre and 1 point on a share nine times in ten, but another choice of orbitals often changes a share by 10 to 60% of itself, and typically moves a centre by 0.1 eV, or by 0.3 for an early metal's d and 0.7 for a metal's p."}, "notes": ["Our DFT code projects the states on free atoms' orbitals, made orthogonal by Löwdin's method, and our own script averages over energy, so counts and shares are approximate.", "A shell's centre is the mean energy of the middle 80% of its filled states, over all its element's atoms, and its marks are the means around their 10% and 90% points. Its count includes its share of the bonds, so a formally empty shell has one too.", "Energies are from the Fermi level, and states are counted down to −12 eV, or −17 for Zr 4d and Al 3p. A shell may have gaps between its marks, so its centre is a mean and needn't be a level. Weight in a distant band can pull a mark far out, and the centre too.", "Densities of states are of both spins, and are converged to about 5%, except beside narrow peaks and in dips. Those at the Fermi level are averaged over about 0.1 eV, so beside a steep edge they take in its tail.", "The rest of the states lies in shells that aren't named, such as most elements' outer s, or in no orbital, as between the atoms. Most metals' empty p shells aren't projected on, so their neighbours' counts and shares take in part of that weight."], "structure": {"cell": {"a": 5.638, "c": 5.597}, "sites": [["Zr", "2d", "1/3", "2/3", 0.1313], ["Pd", "1a", 0, 0, 0], ["Al", "6i", 0.1768, 0.8232, 0.6811]], "relaxed_in": "r²SCAN", "starting_structure": "a calculated one from the Alexandria database"}, "values": {"filled_shells": {"Zr 4d": {"electrons_per_atom": 3.2, "centre_eV": -2.08, "lower_mark_eV": -5.4, "upper_mark_eV": -0.5}, "Pd 4d": {"electrons_per_atom": 9.3, "centre_eV": -4.48, "lower_mark_eV": -5.7, "upper_mark_eV": -2.5}, "Al 3p": {"electrons_per_atom": 2.2, "centre_eV": -3.75, "lower_mark_eV": -7.8, "upper_mark_eV": -1.1}}, "states_at_the_fermi_level_per_eV_per_atom": 0.23, "mean_states_per_eV_per_atom_in_ranges_from_the_fermi_level": {"−1.5 to 0 eV": 0.45, "−0.3 to 0 eV": 0.21, "0 to 0.3 eV": 0.32, "0 to 1.5 eV": 0.45}, "shares_at_the_fermi_level_percent": {"Zr 4d": 52, "Al 3p": 28, "Pd 4d": 3, "the rest": 16}, "states_at_the_fermi_level_per_eV_per_atom_of_its_element": {"Zr 4d": 0.53, "Pd 4d": 0.068, "Al 3p": 0.096}}, "ground_state": {"method": "r²SCAN", "program": "our DFT code", "energy_above_hull_meV_per_atom": 85, "magnetic_order": "none"}, "notes_on_the_results": {"notes": ["Within 1.5 eV of the Fermi level the density of states, per eV and atom and averaged over about 0.1 eV, is highest (0.69) at −1.05 eV. Within 1.5 eV of the Fermi level it is lowest (0.20) at −0.25 eV."]}, "run_times": {"this_property": ["Our DFT code, r²SCAN single point with density of states (9 atoms, 7×7×7 k-mesh, 2,352-point k-mesh for the density of states): 12 s on 16 vCPUs (AMD EPYC)."]}}